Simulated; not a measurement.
{"formula": "AlTi7N8", "space_group": "Fm-3m", "property": "surface energy and work function", "of": {"face": "(3 1 1)", "terminations": ["half a plane of Ti, with 4 N at 0.63 Å beneath it as cut", "half a plane of Ti, with 4 N at 0.63 Å beneath it as cut"]}, "method": {"name": "r²SCAN on a slab", "program": "dft", "known_error": "In our r²SCAN tests, work functions were 0.2 eV too low on average and up to 0.7 (37 faces of 16 crystals), and five elements' mean surface energies within 21% of measurement; compounds' are untested."}, "notes": ["The surface stress is rough: in our test on one face of a metal, it went from 0.8 to 1.9 N/m with the mesh and the thickness.", "The cut leaves half of one plane on each side, and a face that ends in a whole plane can have very different values.", "The slab's two sides end in the same planes, but their atoms may lie differently, so its energy and stress are their means, and any pair of numbers has one for each.", "The slab is bare and stoichiometric. A learned potential (PET-OMat) chose its cut and starting positions, from which r²SCAN relaxed it, with its middle held. A reconstruction may have been missed, and no other thickness was tried."], "values": {"mean_surface_energy_J_per_m2": 2.67, "work_function_eV": [2.88, 2.78], "mean_tensile_surface_stress_averaged_over_directions_N_per_m": 0.4, "outer_atoms_move_out_from_slab_middle_A": [{"Ti": -0.22}, {"Ti": -0.2}]}, "structure": {"cell": {"a": 8.427}, "sites": [["Al", "4a", 0, 0, 0], ["Ti", "4b", 0.5, 0.5, 0.5], ["Ti", "24d", 0, 0.25, 0.25], ["N", "8c", 0.25, 0.25, 0.25], ["N", "24e", 0.2422, 0, 0]], "relaxed_in": "r²SCAN", "starting_structure": "an ordered model of a disordered alloy, made by putting other elements into a structure from the Materials Project or the Crystallography Open Database and relaxing it with the learned potential PET-OMat", "slab": {"atoms": 80, "thickness_A": 12.7, "surface_cell": {"a": 5.96, "b": 10.32, "gamma": 106.8}}}, "ground_state": {"method": "r²SCAN", "program": "dft", "energy_above_hull_meV_per_atom": 72, "magnetic_order": "none"}, "notes_on_the_results": {"notes": ["The cut breaks 42.5 Ti–Ti (2.98 Å), 30.6 Ti–N (2.11 to 2.17 Å), 11.9 Al–Ti (2.98 Å) and 3.4 Al–N (2.04 Å) bonds per nm², for the two new faces together.", "Another cut of this face gives 2.55 J/m², as the mean of its two sides.", "Another cut of this face gives 2.44 J/m², as the mean of its two sides."]}, "run_times": {"this_property": ["The learned potential PET-OMat, first guess at the structure, which DFT may not use (16 atoms): 8 s on 4 vCPUs (Intel Xeon).", "The learned potential PET-OMat, screening and relaxations of candidate slabs, 4 runs: from 44 s (at most 112 atoms, 1 face) to 76 s (at most 112 atoms, 7 faces) on 16 vCPUs, summing to 4.0 min.", "r²SCAN relaxation in a fixed cell, 5 runs (cell with vacuum): from 23 s (48 atoms, 49 k-points, 5 steps) to 3.8 min (80 atoms, 28 k-points, 6 steps) on 16 vCPUs (AMD EPYC), summing to 12 min.", "r²SCAN single point, 6 runs: from 23 s (16 atoms, 1,600 k-points) to 4.1 min (80 atoms, 60 k-points, cell with vacuum) on 16 vCPUs (AMD EPYC), summing to 14 min.", "r²SCAN single point, 2 runs (16 atoms): 58 s (1,400 k-points) and 2.0 min (1,560 k-points) on 4 vCPUs (AMD EPYC).", "Together these used 8.3 vCPU-hours.", "These runs were for 5 cuts of its faces together."]}}